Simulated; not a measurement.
{"property": "capture of carriers at a defect's level", "host": "Hf₀.₅Zr₀.₅O₂ in hafnia's polar orthorhombic form, with Hf and Zr in alternate (001) planes", "formula": "HfZrO4", "space_group": "Pc", "defect": "La on a site of Zr next to Y on a site of Hf", "symbol": "La_Zr–Y_Hf", "level": "(+1/0)", "series": ["Capture at the levels of La_Zr–Y_Hf in Hf₀.₅Zr₀.₅O₂ in hafnia's polar orthorhombic form, with Hf and Zr in alternate (001) planes", "Capture at the (+1/0) level of La_Zr in Hf₀.₅Zr₀.₅O₂ in hafnia's polar orthorhombic form, with Hf and Zr in alternate (001) planes, alone and with a neighbouring defect", "Capture at the (+1/0) level of Y_Hf in Hf₀.₅Zr₀.₅O₂ in hafnia's polar orthorhombic form, with Hf and Zr in alternate (001) planes, alone and with a neighbouring defect"], "method": "Every value is calculated by DFT, and not measured, in our plane-wave PAW DFT code. Each is under its method's name: the screened hybrid HSE06; DD-r²SCAN, which is r²SCAN with a share of 1/ε∞ = 0.205 of unscreened exact exchange; the middle-range hybrid HISS; or plain r²SCAN, whose gap is too narrow. The cell has 144 sites, on r²SCAN's lattice, with one mean-value k-point and smooth cutoffs centred on 510 eV (HSE06 and HISS) and 540 eV (DD-r²SCAN and r²SCAN). Each charge's start came from a search of many sites, shapes and spins in r²SCAN and HSE06, on an earlier build. HSE06 relaxed those starts. To find two states that a downhill path joins, one charge's structure is then given the other charge and relaxed. Each method relaxed both states at those spins, and followed each along the line through the minima, with closed shells kept unpolarised. Lower electronic states were searched for at both minima's structures, and not at the other points. The points take a looser SCF tolerance than the default, which moved a test's energy by under 0.2 meV. Where the carrier leaves its orbital on the defect, the difference of the two curves is extended as a straight line. Levels have Kumagai and Oba's correction (Phys. Rev. B 89, 195205), and count from that method's own band edges. The ions beyond the cell are added, as a second vibration that a point charge displaces, to the relaxation energies, Huang–Rhys factors, light, barriers and cross-sections. Cross-sections follow Alkauskas, Yan and Van de Walle (Phys. Rev. B 90, 075202), on each method's anharmonic curves. All take HSE06's electron–phonon coupling with the bands within 26 meV of the edge, uncorrected for the cell's charge, and a point charge's Sommerfeld factor at HSE06's harmonic mean mass. That analysis is by our own code. There is no spin–orbit coupling, dispersion term, vibrational entropy or narrowing of the gap by vibrations.", "lab_check": {"result": "This kind missed most of the marks that were set before it was compared with measurements. Only its levels passed. The figures are HSE06's, mostly for Si, Ge and GaN, and no gate oxide or silicon nitride was checked.", "levels": "Passed in HSE06 and DD-r²SCAN, and missed in the other two. 55 of 57 were found, and missed by 0.13 eV on average (10% of the gap), and by up to 0.67. DD-r²SCAN's missed by 0.13, HISS's by 0.18 and r²SCAN's by 0.28. Differences within a host missed by 0.14 eV, which is 90% of their mean size, though those over 0.2 eV had the right sign in 93% of pairs. The only three in oxides (Ga₂O₃ and ZnO) were all about 0.4 eV too shallow (34 to 71% of their depth). HSE06's gaps of GaN and AlN are 8% too narrow, and the other hybrids' 5 to 16% too wide. Oxides' gaps may be further off.", "relaxation_energies": "Missed. 20 were too large by 0.17 eV on average (53% of the measured mean), as an offset and not a factor, and the other hybrids' were larger still. In GaN about 0.07 eV of that comes from how the measured ones are defined. Changes within a host were good to 28%, and those over 0.1 eV had the right sign in 96% of pairs. Ten phonon energies were 37% too low, largely as they leave out the ions beyond the cell.", "light": "Missed. All 16 energies were too low, by 0.45 eV on average (17%; DD-r²SCAN's missed by 12% and HISS's by 11%) and by up to 1.3 in ZnO, though changes over 0.2 eV within a host all had the right sign. Ten widths in GaN were within 11% on average, but their order was unreliable.", "cross_sections": "Missed badly. 30 of 44 got a value. The 16 that release under three times their relaxation energy were off by a median factor of 10, and by up to 10⁵. The other 14 were off by a median factor of about 6,000, and by up to 10¹⁰ or more, nearly all too low, as were all 7 at attractive centres.", "barriers": "Missed. The cross-sections' own had a value for only 11, which missed by 0.02 eV on average, or as much as their size. Of the 16 classical barriers on the curves, 8 were under 0.1 eV, and the rest were 0.12 to 2.3 eV. So a high barrier or a small cross-section here doesn't show that the real capture is slow."}, "known_error": "A random sample, of 69 levels of 25 defects, was repeated in HSE06 in a cell about twice as large, at one k-point. In gaps over 2 eV the levels moved by 0.3% of the gap on average, the relaxation energies by 1.5% of their mean and the barriers by 5% of theirs. In narrower gaps those were 1.3%, 7% and 27%, the last mostly in a few cases. Cross-sections typically moved under twofold, but at worst by over 10⁵ (in Ge). By the later, fuller set of those repeats, about one in nine distances between the minima, and one in seven Huang–Rhys factors, moved by 10% or more. Searching 26 crossings in all coordinates changed their barriers by about 20% of their mean, and lowered 5 by over 0.1 eV. In a small cell, VASP's HSE06 repeated 172 sums of the two relaxation energies to 0.3% of their mean in the wider gaps, and to 0.5% in the narrower. In one more it ended in another electronic state, and was 55% higher. A barrier that rests on an extended curve is rough. Searching 61 defects again, with three times the random moves, found a lower state at 7 of their 183 stable charges (4%).", "definitions": "Q is the mass-weighted distance along the straight line from the higher charge's minimum (x = 0) to the lower's (x = 1). A charge's relaxation energy is its energy at the other's structure above its own minimum. Its phonon energy is from the cell's curvature along Q about that minimum, and its Huang–Rhys factor counts the phonons in its relaxation. A barrier on the curves is the least classical energy at which the two states meet, with the carrier at its band's edge. Tunnelling or a crossing off the line can make a real activation energy far lower, and a repulsive centre's field adds to it. Marcus's is (released − λ)²/4λ, for the mean relaxation energy λ, where the two are within twofold. A capture is inverted if it releases more than the final charge's relaxation energy. Light's energies are vertical ones, between the level and that band's edge. They're given where they lie in the gap and both charges keep the carrier on the defect, and don't show that it glows. A width is at half height, for a Gaussian. It takes one vibration along the line for all those in the cell, and so is narrower than they would give wherever soft and stiff ones both take part. A cross-section is for direct capture by many phonons alone, into one final structure, and is the coefficient over √(3kT/m), with the density-of-states mass. It leaves out capture through excited or hydrogen-like states, other vibrations, Auger capture and light, so a real one can be far larger. The carrier is taken to be in its band, though many oxides trap holes by themselves. A host's atom between the sites, with an empty site beside it, has sometimes just swung aside by about 1 Å, with its bonds whole. A small v is a vacancy.", "notes_with_values_in_HSE06_unless_they_name_another_method": ["In this host HSE06 traps a hole with no defect, about 0.35 eV from its band's edge. So a defect binds one only by as much as its level is deeper than that.", "Some of these results are doubtful; see the notes after them."], "band_gap_eV": {"HSE06": 5.62, "DD-r²SCAN": 6.33, "HISS": 6.49, "r²SCAN": 4.47}, "level_above_valence_band_eV": {"HSE06": 0.67, "DD-r²SCAN": 1.02, "HISS": 1.05, "r²SCAN": 0.07}, "distance_between_the_minima_u½Å": {"HSE06": 3.09, "DD-r²SCAN": 3.13, "HISS": 3.3, "r²SCAN": 2.78}, "longest_move_of_an_atom_Å": {"HSE06": 0.26, "DD-r²SCAN": 0.23, "HISS": 0.19, "r²SCAN": 0.25}, "part_of_each_relaxation_energy_from_ions_beyond_the_cell_eV": 0.29, "states": [{"charge": 1, "net_spin_μB": 1, "structure_in_HSE06": "One La lies on a 7-fold site of Zr, with 8 O at 2.27 to 2.72 Å. One Y lies on a 7-fold site of Hf, with 7 O at 2.19 to 2.33 Å. Those two atoms are 3.79 Å apart.", "relaxation_is_a_rough_one_from_an_extended_curve_in": "HSE06, DD-r²SCAN, HISS and r²SCAN", "relaxation_energy_eV": {"HSE06": 1.1, "DD-r²SCAN": 1.19, "HISS": 1.36, "r²SCAN": 1.02}, "phonon_energy_meV": {"HSE06": 29, "DD-r²SCAN": 30, "HISS": 30, "r²SCAN": 25}, "Huang_Rhys_factor": {"HSE06": 31.0, "DD-r²SCAN": 34.0, "HISS": 40.0, "r²SCAN": 32.0}}, {"charge": 0, "net_spin_μB": 0, "structure_in_HSE06": "One La lies on a 7-fold site of Zr, with 8 O at 2.27 to 2.69 Å. One Y lies on a 7-fold site of Hf, with 7 O at 2.20 to 2.34 Å. Those two atoms are 3.77 Å apart.", "relaxation_energy_eV": {"HSE06": 1.5, "DD-r²SCAN": 1.49, "HISS": 1.5, "r²SCAN": 1.17}, "phonon_energy_meV": {"HSE06": 32, "DD-r²SCAN": 31, "HISS": 31, "r²SCAN": 30}, "Huang_Rhys_factor": {"HSE06": 42.0, "DD-r²SCAN": 42.0, "HISS": 43.0, "r²SCAN": 33.0}}], "electron_capture": {"reaction": "La_Zr–Y_Hf(+1) + e⁻ → La_Zr–Y_Hf(0)", "centre": "attractive", "energy_released_eV": {"HSE06": 4.95, "DD-r²SCAN": 5.31, "HISS": 5.45, "r²SCAN": 4.4}, "Marcus's_barrier_eV": {"HSE06": "over 2.5", "DD-r²SCAN": "over 2.5", "HISS": "over 2.5", "r²SCAN": 2.48}, "emitted_light_eV": {"HSE06": 3.45, "DD-r²SCAN": 3.83, "HISS": 3.94, "r²SCAN": 3.23}, "its_width_at_0_K_eV": {"HSE06": 0.63, "DD-r²SCAN": 0.61, "HISS": 0.59, "r²SCAN": 0.57}, "doubts_on_the_cross_section": "In HSE06 the capture releases over three times its relaxation energy, where one vibration gives far too little, and other routes usually take over. An attractive centre often captures much faster through its hydrogen-like states.", "direct_multiphonon_cross_section_at_300_K_cm²": {"HSE06": "under 1e-24", "DD-r²SCAN": "under 1e-24", "HISS": "under 1e-24", "r²SCAN": "under 1e-24"}, "in_HSE06": {"coupling_eV_per_u½Å": 0.0081, "coupling_taken_at": "La_Zr–Y_Hf(+1)", "Sommerfeld_factor_at_300_K": 9.2}}, "hole_capture": {"reaction": "La_Zr–Y_Hf(0) + h⁺ → La_Zr–Y_Hf(+1)", "centre": "neutral", "energy_released_eV": {"HSE06": 0.67, "DD-r²SCAN": 1.02, "HISS": 1.05, "r²SCAN": 0.07}, "barrier_rests_on_an_extended_curve_in": "HSE06, DD-r²SCAN, HISS and r²SCAN", "barrier_on_the_curves_eV": {"HSE06": 0.05, "DD-r²SCAN": 0.01, "HISS": 0.02}, "Marcus's_barrier_eV": {"HSE06": 0.08, "DD-r²SCAN": 0.02, "HISS": 0.03, "r²SCAN": 0.24}, "absorbed_light_that_frees_the_carrier_eV": {"HSE06": 2.17, "DD-r²SCAN": 2.5, "HISS": 2.55, "r²SCAN": 1.24}, "doubts_on_the_cross_section": "A value over 1.7e-14 cm² passes what s-wave scattering allows at 300 K, so it only shows that the capture is very fast.", "direct_multiphonon_cross_section_at_300_K_cm²": {"HSE06": 5.9e-15, "DD-r²SCAN": 3e-14, "HISS": 1.9e-14, "r²SCAN": 4.1e-18}, "its_range_among_the_hybrids_in_decades": 0.7, "in_HSE06": {"coupling_eV_per_u½Å": 0.036, "coupling_taken_at": "La_Zr–Y_Hf(+1)", "Sommerfeld_factor_at_300_K": 1.0, "coefficient_at_300_K_cm³_per_s": 4.4e-08, "cross_section_cm²": {"150 K": 5.4e-15, "450 K": 6.2e-15}, "its_activation_energy_near_300_K_eV": 0.0}}, "agreement_between_methods": {"the_level_lies": {"in the gap's lower half": "HSE06, DD-r²SCAN, HISS and r²SCAN"}, "the_lower_barrier_on_the_curves_is": {"the hole's": "HSE06, DD-r²SCAN, HISS and r²SCAN"}, "the_electron's_capture_is": {"inverted": "HSE06, DD-r²SCAN, HISS and r²SCAN"}, "the_hole's_capture_is": {"not inverted": "HSE06, DD-r²SCAN, HISS and r²SCAN"}, "range_of_λ_among_the_hybrids_as_percent_of_its_mean": 10}, "atoms_in_HSE06": {"orbital_that_takes_the_carrier": "By Löwdin's projections at x = 0.5 and one k-point, which can make like atoms differ, it has 41% on O11 (mostly p) and 36% on O15 (mostly p), and 9% on the half of the atoms that is furthest from the defect.", "bonds_and_near_distances_that_change_most_Å_from_+1_to_0": ["O11–O15 2.26 → 2.65", "O15–Hf3 2.312 → 2.127", "O11–La1 2.463 → 2.359", "Hf2–O11 2.110 → 2.012", "Zr1–O14 2.264 → 2.352", "Hf1–O16 2.176 → 2.252", "O13–Y1 3.099 → 3.170"], "columns": "atom | place at x = 0, in Å from the defect's middle | move to x = 1, in Å | moments at x = 0 and 1, in μB | Bader charges likewise", "nearest_atoms": ["La1 | -1.38 -0.10 -1.30 | 0.00 -0.02 0.04 | 0.01 0.00 | 2.21 2.20", "Y1 | 1.38 0.10 1.30 | 0.02 0.01 -0.01 | 0.00 0.00 | 2.27 2.27", "O1 | -0.03 1.17 2.60 | 0.00 -0.01 -0.01 | 0.00 0.00 | -1.38 -1.38", "O2 | 0.20 -1.49 0.28 | 0.11 -0.03 0.03 | 0.02 0.00 | -1.39 -1.39", "O3 | 2.02 -0.97 3.17 | 0.00 0.00 -0.01 | 0.00 0.00 | -1.37 -1.37", "O4 | -0.12 1.26 0.01 | 0.01 0.01 0.00 | 0.00 0.00 | -1.37 -1.37", "O5 | 2.58 1.48 -0.06 | 0.01 0.01 -0.01 | 0.00 0.00 | -1.40 -1.40", "O6 | 2.71 1.47 2.56 | 0.00 0.00 0.00 | 0.00 0.00 | -1.39 -1.39", "O7 | 2.95 -1.24 0.22 | 0.04 0.01 -0.01 | 0.00 0.00 | -1.41 -1.41", "O8 | -3.32 -1.05 -2.16 | -0.03 0.01 0.04 | 0.00 0.00 | -1.35 -1.36", "O9 | 0.16 1.17 -2.65 | 0.01 0.00 0.00 | 0.00 0.00 | -1.38 -1.38", "O10 | -2.65 1.51 -2.62 | 0.00 -0.01 0.01 | 0.00 0.00 | -1.39 -1.39", "O11 | -2.40 -1.16 0.68 | 0.20 0.14 0.09 | 0.49 0.00 | -1.06 -1.36", "O12 | -2.79 1.43 0.04 | -0.03 0.01 0.00 | 0.00 0.00 | -1.37 -1.37", "O13 | -0.63 -1.57 2.96 | 0.00 -0.02 0.07 | 0.01 0.00 | -1.38 -1.38", "Hf1 | -3.87 0.20 1.32 | 0.02 -0.12 -0.04 | -0.01 0.00 | 2.77 2.77", "Hf2 | -1.17 -2.77 1.28 | -0.02 0.09 0.01 | 0.01 0.00 | 2.77 2.77", "Zr1 | -4.17 -2.66 -1.35 | -0.05 0.03 0.06 | 0.00 0.00 | 2.73 2.73", "O14 | -2.58 -3.64 -2.63 | 0.01 0.00 0.00 | 0.00 0.00 | -1.38 -1.39", "O15 | -4.62 -1.55 0.50 | -0.15 -0.04 0.00 | 0.41 0.00 | -1.13 -1.38", "O16 | -2.60 1.48 2.54 | -0.01 -0.01 0.00 | 0.00 0.00 | -1.38 -1.38", "Hf3 | -6.49 -2.66 1.28 | 0.02 0.04 -0.03 | 0.01 0.00 | 2.77 2.78", "O17 | -7.29 -0.95 0.54 | -0.08 0.01 -0.01 | 0.02 0.00 | -1.37 -1.38"]}, "curves_in_HSE06": {"columns": "x | Q in u½Å | the cell's energy in eV above its own minimum, of La_Zr–Y_Hf(+1) | of La_Zr–Y_Hf(0). Brackets mark a point that the curve leaves out, as one charge's electrons are changing their state there or before it, and a dash one that wasn't obtained.", "points": ["-1.44 | -4.44 | 2.633 | (7.882)", "-1.10 | -3.38 | 1.428 | 5.814", "-0.75 | -2.31 | 0.624 | 3.936", "-0.39 | -1.21 | 0.160 | 2.422", "0.00 | 0.00 | 0.000 | 1.214", "0.25 | 0.77 | 0.059 | 0.672", "0.75 | 2.32 | 0.470 | 0.073", "1.00 | 3.09 | (0.716) | 0.000", "1.35 | 4.16 | (0.840) | 0.136", "1.73 | 5.33 | (1.271) | 0.598", "2.11 | 6.53 | – | 1.403", "2.51 | 7.76 | – | 2.610"]}, "host_crystal": {"primitive_cell_Å": ["0.0000 5.0511 0.0000", "-0.0077 0.0000 5.0781", "5.2654 0.0000 -0.0080"], "supercell_matrix": [[-2, 1, -1], [1, -2, -1], [-1, -2, 1]], "nearest_image_Å": 12.5, "means_over_directions_in_r²SCAN": {"optical_permittivity": 4.88, "static_permittivity": 23.6, "mean_longitudinal_optical_phonon_meV": 83}, "masses_of_one_band_and_valley_in_HSE06": {"electron": {"density_of_states": 1.8, "harmonic_mean": 1.8}, "hole": {"density_of_states": 2.5, "harmonic_mean": 1.7}}}, "notes_on_the_results": {"notes_with_values_in_HSE06_unless_they_name_another_method": ["With no defect, this host traps two holes in HSE06 as an O–O bond, and this level is little deeper than that, if at all. "]}, "run_times": ["HSE06 relaxation and search for lower electronic states in our DFT code, 3 runs (144 atoms): 31 to 35 s each on one H100.", "HSE06 in our DFT code: both charges' relaxations, the points of both curves, and the searches for lower electronic states (144 atoms): 252 s on one H100.", "HSE06 relaxation of the perfect supercell, and band edges in the primitive cell, in our DFT code (144 atoms): 24 s on one H200.", "HSE06 electron–phonon couplings with the band edges in our DFT code (144 atoms): 103 s on one H100.", "DD-r²SCAN in our DFT code: both charges' relaxations, the points of both curves, and the searches for lower electronic states (144 atoms): 290 s on one H100.", "DD-r²SCAN relaxation of the perfect supercell, and band edges in the primitive cell, in our DFT code (144 atoms): 24 s on one H200.", "HISS in our DFT code: both charges' relaxations, the points of both curves, and the searches for lower electronic states (144 atoms): 356 s on one H100.", "HISS relaxation of the perfect supercell, and band edges in the primitive cell, in our DFT code (144 atoms): 34 s on one H200.", "r²SCAN in our DFT code: both charges' relaxations, the points of both curves, and the searches for lower electronic states (144 atoms): 991 s on 32 vCPUs (Intel Xeon 6975P-C).", "r²SCAN relaxation of the perfect supercell, and band edges in the primitive cell, in our DFT code (144 atoms): 17 s on 32 vCPUs (AMD EPYC)."]}